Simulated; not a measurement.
{"material": "amorphous SiO₂/largely crystalline HfO₂ with an oxide layer of 75% Dy and 25% Ta", "family": "dipole layers between amorphous silica and largely crystalline hafnia", "design": {"dopant": "Dy", "codopant": "Ta", "share": 25}, "added_cations_1e14_per_cm2": {"Dy": 5.44, "Ta": 1.81}, "method": "Learned potentials made this structure. NEP89 quenched the two films, and PET-MAD relaxed them, and then, with every mass set to 25 u, melted the middle of the stack at 5000 K, held it at 3200 K for 4.5 ps, cooled it to 1400 K in 9 ps and then to 100 K, and relaxed it. r²SCAN in our DFT code at 500 eV (PAW, Γ point, dipole correction) then relaxed it for up to 12 steps, towards 0.12 eV/Å. Atoms tagged 0 stayed where the potentials put them, and those tagged 2 moved as one body. The undoped stacks' and crystalline oxides' values were calculated beforehand in our DFT code, with the same PAW files. A threshold shift is the vacuum step of a blank, which is the same stack with a layer of HfO₂, less this stack's. The learned potential is poor for open 4f shells, so it melted Y in place of Dy, and only the DFT relaxation tells the two apart. There Dy is trivalent, with its 4f electrons held in the core, so their levels are left out of the gap.", "check_against_measurements": "This method missed its check: for six elements, differences between mean shifts were 0.32 V off, where 0.25 was allowed and predicting no change gives 0.44. That supports a large change's direction, and not its size. The other quantities are unchecked. Measured with Dy alone, in other stacks: about −0.25 V from a 1 nm cap, of which an unknown share reached the interface (Van Elshocht et al., Journal of Vacuum Science and Technology B 27, 209, 2009).", "limits": "There is no silicon channel, gate metal or fixed charge, and the layer was put at the interface by hand. The potentials have no explicit long-range electrostatics. PET-MAD's energies favour large dipoles more than r²SCAN's do, so it probably exaggerates differences between layers. The slab's free faces can set its gap. The melt's height is fixed by an assumed volume for each oxide, which the added thickness mostly repeats.", "note": "This is one small glass. Its step scatters from glass to glass by 0.6 to 1.2 V, depending on the layer, so only the mean of many is a prediction. A state's shares are as our DFT code divides it among the atoms, and another division would give other shares.", "caution": "Some of these results are doubtful; see the notes after them.", "zero_of_the_shifts": "The blank only adds HfO₂ to HfO₂, which should shift nothing, yet its vacuum step lies 0.26 ± 0.05 V from that of the stack with no layer, for an unknown cause. So the zero of these shifts is unsure by about that much, and those from the blank were mostly more negative than the measured ones.", "threshold_shift_of_all_cells_V": {"mean": -0.302, "standard_error": 0.072, "cells": 127, "mean_from_the_stack_with_no_layer": -0.039}, "r2SCAN": {"vacuum_step_hafnia_less_silica_eV": -2.158, "slab_gap_eV": 3.586, "highest_filled_state_shares": {"Si": 0.03, "O": 0.95, "Hf": 0.0, "Ta": 0.0, "Dy": 0.02}, "lowest_empty_state_shares": {"Si": 0.01, "O": 0.36, "Hf": 0.1, "Ta": 0.51, "Dy": 0.02}, "threshold_shift_V": 1.537, "largest_force_left_eV_per_angstrom": 0.599, "dopants": {"Dy": {"effective_coordination_number": 5.53, "oxygen_bond_angstrom": 2.27, "share_of_its_oxygens_on_Si": 0.4, "share_of_its_oxygens_on_Hf": 0.63}, "Ta": {"effective_coordination_number": 5.36, "oxygen_bond_angstrom": 1.977, "share_of_its_oxygens_on_Si": 0.42, "share_of_its_oxygens_on_Hf": 0.5}}, "Si_O_Si_bridges": 40, "oxygens_on_one_Si": 16, "O_O_bonds": 0}, "structure_from_the_learned_potentials": {"cell_angstrom": [10.5, 10.5, 30.0], "elements": "Si O O Si Si O O O O Si O O O Si O Si O Si O O O O Si O Si Si Si Si O O Si O O O Si Si Si Si O O O O Si O O O Si O O O O O O O O Si O O O O O O O O O Si O Si O Si O Si O O O Hf O O Hf O Hf Hf Hf O O Hf Hf O Hf O O O Hf O Hf O O O O O Hf Hf O O Hf O Hf O O O O O O Hf Hf O O Hf O O O O O Hf O Hf O O O Hf O Hf O O O Hf Hf O O Hf O O O O Ta O O O Dy Dy O Dy O O O O O Dy Dy O O Dy O Ta O O", "tags": "0111101011101010110111000111001100110100100001010011111111011110001000012122112121212112222112111121222122111121111221221211222222122112121121211111111111111111111111", "positions_angstrom": [[6.169, 8.598, 8.775], [8.68, 10.091, 12.347], [9.926, 2.994, 10.352], [7.498, 9.762, 13.383], [1.805, 9.001, 12.281], [3.147, 6.063, 7.016], [3.051, 5.54, 11.384], [7.966, 6.501, 6.273], [5.55, 8.213, 10.226], [6.8, 6.245, 17.136], [1.446, 8.726, 13.872], [3.481, 0.656, 8.436], [6.636, 3.705, 15.025], [1.668, 5.991, 7.706], [6.621, 8.534, 12.727], [1.436, 3.488, 6.407], [7.309, 5.887, 18.741], [1.677, 9.533, 15.229], [7.749, 8.847, 8.966], [9.281, 8.96, 17.102], [5.031, 1.259, 10.448], [1.537, 7.599, 11.578], [9.06, 3.06, 6.753], [9.16, 4.525, 7.397], [2.323, 1.757, 8.623], [10.242, 4.025, 11.643], [4.538, 5.072, 11.794], [1.723, 6.242, 10.762], [2.502, 4.258, 5.394], [5.231, 5.897, 5.616], [8.68, 7.753, 9.714], [8.938, 4.316, 12.538], [0.892, 1.212, 9.145], [1.892, 6.64, 9.186], [6.384, 7.543, 11.462], [9.249, 9.999, 15.882], [6.396, 6.218, 6.76], [9.762, 9.996, 11.166], [6.425, 4.864, 7.697], [9.197, 1.808, 7.786], [4.406, 6.128, 15.206], [5.918, 7.503, 7.616], [6.14, 3.351, 7.12], [2.119, 2.193, 7.071], [5.834, 2.175, 8.19], [2.918, 2.8, 9.708], [3.899, 4.96, 6.043], [0.758, 10.161, 11.769], [10.445, 3.09, 5.812], [4.702, 3.563, 6.371], [0.904, 3.674, 12.809], [0.313, 3.38, 18.695], [0.409, 5.323, 10.898], [6.451, 0.41, 13.74], [5.54, 6.299, 11.959], [4.067, 2.559, 10.848], [4.966, 3.916, 10.749], [9.159, 0.535, 10.088], [7.493, 2.953, 6.238], [3.317, 9.459, 12.186], [7.796, 7.019, 10.862], [9.85, 8.552, 10.442], [3.534, 2.163, 12.287], [9.209, 6.753, 8.604], [0.376, 6.528, 6.786], [5.028, 0.92, 8.854], [8.346, 9.347, 14.727], [9.854, 1.72, 9.268], [5.696, 10.062, 8.354], [9.309, 6.097, 7.156], [1.32, 4.409, 7.767], [1.139, 4.035, 14.399], [7.26, 9.925, 22.788], [5.462, 8.514, 20.886], [2.007, 2.19, 24.554], [5.511, 3.561, 23.079], [5.877, 7.563, 17.196], [9.024, 8.497, 20.915], [3.762, 6.145, 24.182], [2.129, 8.504, 20.961], [2.01, 3.56, 23.081], [5.649, 9.825, 18.846], [9.01, 8.811, 23.081], [5.438, 3.236, 20.925], [5.513, 5.0, 24.605], [7.23, 1.817, 20.43], [0.127, 7.077, 20.484], [7.259, 7.399, 22.597], [0.262, 6.146, 24.182], [0.258, 7.398, 22.597], [9.01, 7.441, 24.554], [5.433, 0.732, 20.315], [2.001, 9.745, 19.36], [5.512, 10.25, 24.604], [2.06, 4.688, 18.942], [3.752, 3.377, 18.894], [8.911, 5.938, 20.714], [8.891, 3.295, 20.769], [2.007, 7.44, 24.556], [8.914, 0.656, 20.65], [2.01, 8.81, 23.083], [7.262, 6.146, 24.181], [3.755, 7.398, 22.598], [5.741, 4.934, 17.124], [0.26, 0.897, 24.179], [0.26, 9.924, 22.791], [8.918, 4.484, 19.11], [1.95, 5.721, 17.25], [2.031, 0.645, 20.747], [2.081, 3.314, 20.867], [0.256, 2.148, 22.595], [10.308, 5.936, 18.676], [0.302, 5.407, 14.882], [5.435, 4.56, 19.263], [7.255, 7.199, 20.526], [9.01, 10.249, 24.605], [3.754, 2.148, 22.595], [3.543, 1.214, 16.755], [0.262, 4.675, 22.792], [2.011, 10.249, 24.605], [0.086, 0.673, 18.462], [5.508, 2.191, 24.55], [1.899, 6.031, 20.433], [3.829, 7.234, 20.508], [2.013, 4.998, 24.606], [3.761, 0.897, 24.18], [9.008, 2.191, 24.55], [3.761, 4.674, 22.791], [5.508, 7.441, 24.553], [9.011, 3.562, 23.079], [8.795, 1.029, 16.29], [7.261, 0.898, 24.178], [3.76, 9.924, 22.791], [7.033, 3.228, 18.909], [5.36, 0.253, 17.082], [5.51, 8.812, 23.08], [3.663, 1.973, 20.448], [7.256, 2.15, 22.594], [7.294, 8.64, 19.096], [9.016, 9.763, 19.144], [9.012, 5.0, 24.605], [7.398, 0.62, 18.658], [7.261, 4.677, 22.789], [5.581, 5.973, 20.723], [4.692, 4.333, 15.053], [3.349, 0.677, 18.679], [0.07, 2.962, 15.182], [1.874, 8.463, 16.444], [6.859, 2.173, 16.795], [8.645, 4.457, 14.653], [4.722, 4.328, 13.215], [0.248, 1.929, 20.44], [2.681, 3.942, 14.875], [3.889, 5.922, 18.906], [0.332, 8.588, 19.118], [1.782, 2.151, 16.941], [2.987, 0.048, 15.142], [3.694, 7.108, 16.974], [0.098, 6.812, 16.659], [8.899, 3.455, 17.156], [4.672, 2.652, 16.182], [4.372, 0.453, 13.134], [8.147, 6.134, 16.223], [10.418, 2.175, 16.998], [3.717, 8.612, 18.878], [0.322, 10.411, 15.516]]}, "structure_after_r2SCAN": {"cell_angstrom": [10.5, 10.5, 30.0], "elements": "Si O O Si Si O O O O Si O O O Si O Si O Si O O O O Si O Si Si Si Si O O Si O O O Si Si Si Si O O O O Si O O O Si O O O O O O O O Si O O O O O O O O O Si O Si O Si O Si O O O Hf O O Hf O Hf Hf Hf O O Hf Hf O Hf O O O Hf O Hf O O O O O Hf Hf O O Hf O Hf O O O O O O Hf Hf O O Hf O O O O O Hf O Hf O O O Hf O Hf O O O Hf Hf O O Hf O O O O Ta O O O Dy Dy O Dy O O O O O Dy Dy O O Dy O Ta O O", "tags": "0111101011101010110111000111001100110100100001010011111111011110001000012122112121212112222112111121222122111121111221221211222222122112121121211111111111111111111111", "positions_angstrom": [[6.169, 8.598, 8.775], [8.378, 10.274, 12.337], [9.847, 3.026, 10.278], [7.272, 9.672, 13.339], [1.599, 8.933, 12.453], [3.147, 6.063, 7.016], [2.896, 5.477, 11.311], [7.966, 6.501, 6.273], [5.433, 8.172, 10.149], [6.196, 5.764, 17.02], [1.128, 8.423, 13.975], [3.481, 0.656, 8.436], [6.226, 3.321, 14.852], [1.668, 5.991, 7.706], [6.45, 8.495, 12.592], [1.436, 3.488, 6.407], [6.672, 5.29, 18.599], [1.295, 9.2, 15.359], [7.749, 8.847, 8.966], [8.773, 8.524, 16.941], [5.058, 1.23, 10.436], [1.484, 7.631, 11.544], [9.06, 3.06, 6.753], [9.16, 4.525, 7.397], [2.323, 1.757, 8.623], [10.07, 4.01, 11.589], [4.375, 5.038, 11.712], [1.603, 6.255, 10.745], [2.502, 4.258, 5.394], [5.231, 5.897, 5.616], [8.6, 7.699, 9.732], [8.724, 4.208, 12.454], [0.892, 1.212, 9.145], [1.892, 6.64, 9.186], [6.228, 7.467, 11.368], [8.885, 9.62, 15.781], [6.396, 6.218, 6.76], [9.572, 10.0, 11.276], [6.425, 4.864, 7.697], [9.197, 1.808, 7.786], [3.968, 5.791, 15.174], [5.918, 7.503, 7.616], [6.14, 3.351, 7.12], [2.119, 2.193, 7.071], [5.834, 2.175, 8.19], [2.897, 2.73, 9.784], [3.899, 4.96, 6.043], [0.521, 10.096, 12.006], [10.445, 3.09, 5.812], [4.702, 3.563, 6.371], [0.658, 3.519, 12.765], [-0.363, 2.935, 18.664], [0.27, 5.362, 10.956], [6.241, 0.218, 13.991], [5.378, 6.252, 11.927], [4.066, 2.449, 10.903], [4.912, 3.851, 10.778], [9.185, 0.523, 10.103], [7.493, 2.953, 6.238], [3.074, 9.49, 12.581], [7.611, 6.893, 10.744], [9.622, 8.498, 10.664], [3.563, 2.026, 12.35], [9.209, 6.753, 8.604], [0.376, 6.528, 6.786], [5.028, 0.92, 8.854], [8.178, 8.98, 14.509], [9.854, 1.72, 9.268], [5.696, 10.062, 8.354], [9.309, 6.097, 7.156], [1.32, 4.409, 7.767], [0.74, 3.745, 14.38], [6.703, 9.185, 22.613], [4.92, 7.769, 20.752], [1.45, 1.449, 24.379], [4.954, 2.821, 22.904], [5.263, 7.085, 17.196], [8.48, 7.814, 20.756], [3.205, 5.404, 24.006], [1.56, 7.746, 20.778], [1.453, 2.819, 22.906], [5.157, 9.189, 18.544], [8.452, 8.071, 22.906], [4.898, 2.527, 20.734], [4.956, 4.259, 24.43], [6.714, 1.144, 20.22], [-0.434, 6.408, 20.28], [6.702, 6.659, 22.422], [-0.295, 5.406, 24.006], [-0.3, 6.658, 22.422], [8.453, 6.7, 24.38], [4.93, 0.006, 20.12], [1.509, 9.012, 19.166], [4.955, 9.509, 24.429], [1.601, 3.888, 18.679], [3.419, 2.538, 18.541], [8.335, 5.242, 20.618], [8.307, 2.61, 20.635], [1.45, 6.699, 24.382], [8.397, 0.0, 20.524], [1.452, 8.07, 22.908], [6.705, 5.406, 24.006], [3.198, 6.658, 22.423], [5.175, 4.408, 16.931], [-0.297, 0.156, 24.004], [-0.297, 9.184, 22.616], [8.316, 3.901, 19.007], [1.28, 5.222, 17.246], [1.477, -0.071, 20.559], [1.647, 2.599, 20.571], [-0.301, 1.408, 22.42], [9.453, 5.523, 18.471], [-0.168, 5.053, 14.882], [4.962, 3.884, 19.114], [6.696, 6.566, 20.367], [8.453, 9.509, 24.43], [3.197, 1.408, 22.42], [3.073, 1.043, 16.857], [-0.295, 3.935, 22.617], [1.454, 9.508, 24.43], [-0.522, 0.253, 18.256], [4.95, 1.451, 24.375], [1.258, 5.265, 20.154], [3.286, 6.496, 20.353], [1.456, 4.258, 24.431], [3.204, 0.157, 24.004], [8.45, 1.451, 24.376], [3.204, 3.934, 22.616], [4.951, 6.7, 24.378], [8.454, 2.822, 22.904], [8.349, 0.622, 16.108], [6.704, 0.157, 24.003], [3.202, 9.184, 22.616], [6.544, 2.602, 18.688], [4.879, -0.049, 16.998], [4.953, 8.072, 22.905], [3.161, 1.188, 20.278], [6.699, 1.41, 22.419], [6.795, 8.033, 18.958], [8.487, 9.166, 19.007], [8.454, 4.259, 24.43], [6.923, -0.022, 18.474], [6.704, 3.936, 22.614], [5.038, 5.256, 20.59], [4.282, 3.992, 14.922], [2.826, -0.039, 18.518], [-0.265, 2.558, 15.071], [1.395, 8.107, 16.573], [6.386, 1.622, 16.406], [8.207, 4.126, 14.519], [4.39, 4.315, 13.141], [-0.283, 1.304, 20.252], [2.278, 3.646, 14.89], [3.347, 5.145, 18.759], [-0.216, 7.984, 18.931], [1.315, 2.072, 17.122], [2.507, -0.224, 15.368], [3.047, 6.527, 16.906], [-0.534, 6.435, 16.628], [8.409, 3.015, 16.917], [4.236, 2.015, 15.586], [4.061, 0.474, 13.649], [7.537, 5.746, 16.101], [9.91, 1.79, 16.868], [3.218, 7.905, 18.783], [-0.045, 10.113, 15.6]]}, "notes_on_the_results": {"known_limit": "Where our DFT code holds a lanthanide's 4f shell in the core, it uses pslibrary's PAW files with an added f projector. That projector was set by agreement with VASP, so a repeat in VASP isn't wholly independent. "}, "run_times": ["melt and quench of 2 cells with the learned potential PET-MAD, 64 runs (166 atoms): 2,088 to 6,981 s each on 4 vCPUs (AMD EPYC, Intel Xeon).", "r²SCAN relaxation in our DFT code, 127 runs (166 atoms): 126 to 1,321 s each on 16 vCPUs (AMD EPYC, Intel Xeon).", "HSE06 single point in our DFT code, 4 runs (166 atoms): 553 to 970 s each on 16 vCPUs (AMD EPYC, Intel Xeon)."]}